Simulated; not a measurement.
{"formula": "SrCaNF", "space_group": "R3m", "property": "piezoelectric response", "method": {"name": "r²SCAN, from the Berry phases and stresses of strained cells, the Born charges and the vibrations at Γ, at 0 K", "program": "dft", "known_error": "In our tests of r²SCAN on three crystals like wurtzite, d₃₃ was 2 to 20% from the measured one, and a soft crystal's coefficients, or those whose electrons' and atoms' parts largely cancel, can be much further off."}, "notes": ["The coefficients are the independent ones of one domain, in Voigt's notation, with x along a and y in the plane of a and b. e is for a held strain, and d for a free crystal. Both change sign in the inverted crystal.", "The remaining notes are on the crystal's structure and ground state.", "The gap in r²SCAN is typically 20 to 30% too narrow, by our tests."], "values": {"largest_longitudinal_e_C_per_m2": 0.8, "largest_longitudinal_d_pC_per_N": 11.9, "largest_shear_d_pC_per_N": 22.8, "size_of_hydrostatic_d_pC_per_N": 4.1, "largest_longitudinal_g_mV_m_per_N": 65.1, "largest_thickness_coupling_k2_percent": 3.4, "largest_shear_thickness_coupling_k2_percent": 6.8, "largest_clamped_film_e31f_C_per_m2": 0.65, "largest_harvesting_figure_GPa": 2.3, "e_C_per_m2": {"e15": -0.54, "e22": 0.35, "e31": -0.43, "e33": -0.06}, "d_pC_per_N": {"d15": -20.3, "d22": 5.2, "d31": -2.6, "d33": 1.2}, "elastic_constants_GPa": {"C11": 139, "C12": 41.1, "C13": 35.0, "C33": 101, "C44": 30.6, "C14": -8.0}}, "structure": {"cell": {"a": 3.644, "c": 17.791}, "sites": [["Sr", "3a", 0, 0, 0], ["Ca", "3a", 0, 0, 0.4805], ["N", "3a", 0, 0, 0.7462], ["F", "3a", 0, 0, 0.2378]], "relaxed_in": "r²SCAN", "starting_structure": "a calculated one from the Open Quantum Materials Database"}, "ground_state": {"method": "r²SCAN", "program": "dft", "energy_above_hull_meV_per_atom": 21, "magnetic_order": "none"}, "notes_on_the_results": {"notes": ["The longitudinal e is largest in size along (x, y, z) = (0.00, −0.87, 0.49), at −0.80 C/m². Of that, −0.04 comes from the electrons with the atoms held, and −0.76 from the atoms' shifts, to which the vibration at 130 cm⁻¹ (85% F and 11% Sr, by kinetic energy) gives −0.60.", "A plate's most nearly longitudinal thickness vibration has a coupling k² of up to 3.4%, with the plate's normal along (x, y, z) = (0.00, −0.79, 0.62). Along it, the static permittivity with the cell held is 18.2, and the stiffness against stretching is 104 GPa. A shear thickness vibration's k² is up to 6.8%, with the normal along a. Its motion is along (x, y, z) = (0.00, 0.33, 0.94), with an e of 0.62 C/m² in size and a stiffness at zero field of 27.6 GPa. The static permittivity along that normal is 21.8.", "In a film that its substrate holds in the plane, the transverse coefficient e₃₁,f, which is the charge on its faces for a stretch in the plane, is up to 0.65 C/m² in size, with the film's normal along (x, y, z) = (0.00, −1.00, 0.05). With that normal, e₃₁,f is +0.65 C/m² for a stretch along (x, y, z) = (1.00, 0.00, 0.00), against +0.21 for one across that. Of the +0.65, −0.02 comes from the electrons with the atoms held, and +0.67 from the atoms' shifts, to which the vibration at 130 cm⁻¹ (85% F and 11% Sr, by kinetic energy) gives +0.82. The harvesting figure e₃₁,f²/ε is up to 2.3 GPa, with the normal along (x, y, z) = (0.49, 0.69, 0.54), where e₃₁,f is 0.63 C/m² in size and the film's relative permittivity is 19.8.", "In size, the largest longitudinal d is 11.9 pC/N, along (x, y, z) = (0.00, −0.88, 0.48). The largest voltage coefficient g of a plate with electrodes on its faces, which is d over the free crystal's permittivity, both along its normal, is 65.1 mV m/N, along (x, y, z) = (0.00, −0.83, 0.56). The largest shear coefficient of any cut is 22.8 pC/N in size, with the field along a, and the shear in a plane that contains the field. The hydrostatic coefficient, which is the polarisation that an equal pressure on all sides gives, is 4.1 pC/N in size. For a field along the polar axis, in whichever sense gives the larger result, the least of the three principal strain coefficients is −1.2 pC/N."]}, "run_times": {"this_property": ["r²SCAN DFPT Γ-point phonons, permittivity and Born charges with their ground state (4 atoms, 242 k-points, further k-points of its own for the field's response): 27 s on 4 vCPUs (Intel Xeon).", "r²SCAN single point with Berry-phase polarisation, 5 runs (4 atoms, 7×7×7 k-mesh): 9 to 13 s each on 4 vCPUs (Intel Xeon), summing to 56 s.", "Together these used 5.5 vCPU-minutes."]}}